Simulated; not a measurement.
{"formula": "NpOS", "space_group": "P4/nmm", "property": "Mössbauer parameters", "of": {"nucleus": "237Np"}, "method": {"name": "r²SCAN", "program": "dft", "known_error": "In our tests its isomer shifts missed 6 measured ones by 6 mm/s on average, of a range of 92."}, "notes": ["The parameters are for atoms at rest. They are calculated with harder PAW data than usual. Velocities are for the γ ray of 59.54 keV. The coupling is eQVzz, for the ground level's tabulated quadrupole moment Q of +3886 mb (Stone, IAEA, INDC(NDS)-0833, 2021).", "The isomer shift is against NpAl₂, from the density at the nucleus by a straight line that is fitted to the measured shifts of 6 sites. So few sites, of which only one is in a metal, make the known error itself unsure. The one of Np(VI) was missed by 16 mm/s when it was left out of the fit. We haven't compared this nucleus's calculated couplings with measured ones.", "Spin–orbit coupling is left out, which can move the gradients at and beside Np. In our tests it moved some heavy elements' by next to nothing, and Bi's in Bi₂Se₃ by over half.", "The gradients are those of the magnetic state, whose order, uneven filling of the orbitals or slight distortion can give a site a gradient or an asymmetry that the structure's symmetry forbids.", "The remaining notes are on the crystal's structure and ground state.", "A partly filled 5f shell has several states in r²SCAN, and a calculation can end in one that is up to 0.1 eV per atom above the lowest, with another gap and another ranking of the magnetic orders.", "The ground state's moments on neptunium are the spins alone, without the orbital moments that spin–orbit coupling brings. The real moments on neptunium, and their order, may be quite different, or they may vanish.", "r²SCAN puts the filled 5f levels of neptunium too high and the empty ones too low, which can close a gap, and then makes its magnetic order unreliable.", "Without a U, r²SCAN can turn an insulating oxide or halide with moments into a metal.", "r²SCAN can give a metal moments that are too large, or that the real one lacks, and can choose the wrong order."], "caution": "The crystal's structure or ground state is in some doubt; see the notes after the results.", "values": {"sites": {"Np": {"isomer_shift_mm_per_s": -2, "quadrupole_coupling_mm_per_s": null}}}, "structure": {"origin_choice": 2, "cell": {"a": 3.821, "c": 6.723}, "sites": [["Np", "2c", 0.25, 0.25, 0.1966], ["O", "2a", 0.75, 0.25, 0], ["S", "2c", 0.25, 0.25, 0.6347]], "relaxed_in": "r²SCAN", "starting_structure": "a measured one from the Crystallography Open Database"}, "ground_state": {"method": "r²SCAN", "program": "dft", "energy_above_hull_meV_per_atom": 0, "magnetic_order": "ferromagnetic"}, "notes_on_the_results": {"notes": ["At Np the calculation gives a quadrupole coupling eQVzz of −12.30 mm/s, from Vzz = −6.29 along c and η = 0.60, with Vzz in 10²¹ V/m².", "No quadrupole coupling is given as a value, since the f shell may be partly filled, and this calculation can't be relied on for which of its orbitals are filled.", "No hyperfine field is given, since at Np it usually comes mostly from the 5f electrons' orbital moment, which needs spin–orbit coupling.", "The remaining notes are on the crystal's structure and ground state.", "A distortion to a lower symmetry strains the crystal by up to 0.2% and shifts atoms by up to 0.02 Å, which is averaged out in the structure that is given."]}, "run_times": {"this_property": ["r²SCAN single point with electric field gradients (6 atoms, 392 k-points, spin-polarised, 800 eV cutoff): 65 s on 4 vCPUs (AMD EPYC)."]}}